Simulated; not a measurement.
{"formula": "RbAcCoO4", "space_group": "P2_1/m", "property": "electric field gradients and quadrupole couplings", "method": {"name": "r²SCAN+U (U = 2.3 eV on Co)", "program": "dft", "known_error": "In our tests on 74 crystals, none a known magnet or with a U, 83 quadrupole couplings lay typically 10% from the measured ones, but small ones can be far off, and in four salts with nearly degenerate d orbitals Fe's Mössbauer splittings were mostly 1.6 to 3 times too large."}, "notes": ["The gradients are for atoms at rest. Vzz is the tensor's principal value of largest size. A coupling is the size of eQVzz/h, for the isotope's tabulated quadrupole moment Q (Stone, IAEA, INDC(NDS)-0833, 2021). A site's number counts its element's sites in the structure's order.", "We haven't compared a gradient at Ac with measurement, so the known error doesn't cover it.", "The gradients are those of the magnetic state, whose order, uneven filling of the orbitals or slight distortion can give a site a gradient or an asymmetry that the structure's symmetry forbids. Where it makes a site's atoms differ, the largest is given. An NQR line leaves out the hyperfine field of that order, which would split it.", "The values leave out spin–orbit coupling.", "The remaining notes are on the crystal's structure and ground state.", "In our tests on oxides, the gap in r²SCAN with a U missed measured ones by 0.5 eV on average, and was about as often too wide as too narrow.", "r²SCAN+U can choose the wrong magnetic order, or give one to a crystal that really has none."], "caution": "Some of these results are doubtful; see the notes after them.", "values": {"sites": {"Rb": {"Vzz_1e21_V_per_m2": 3.09, "asymmetry": 0.04, "isotope": "87Rb", "quadrupole_coupling_size_MHz": 9.97, "highest_NQR_line_MHz": 4.99}, "Co": {"Vzz_1e21_V_per_m2": -6.17, "asymmetry": 0.02, "Vzz_axis": "at 19° to its shortest bond (to O)", "isotope": "59Co", "quadrupole_coupling_size_MHz": 62.6, "highest_NQR_line_MHz": 13.4}, "Ac": {"Vzz_1e21_V_per_m2": -24.2, "asymmetry": 0.96}, "O1": {"Vzz_1e21_V_per_m2": 3.14, "asymmetry": 0.84, "isotope": "17O", "quadrupole_coupling_size_MHz": 1.95, "highest_NQR_line_MHz": 0.529}, "O2": {"Vzz_1e21_V_per_m2": 2.83, "asymmetry": 0.07, "isotope": "17O", "quadrupole_coupling_size_MHz": 1.75, "highest_NQR_line_MHz": 0.525}, "O3": {"Vzz_1e21_V_per_m2": 3.38, "asymmetry": 0.2, "isotope": "17O", "quadrupole_coupling_size_MHz": 2.09, "highest_NQR_line_MHz": 0.622}}}, "structure": {"cell": {"a": 6.177, "b": 5.762, "c": 7.77, "beta": 104.97}, "sites": [["Rb", "2e", 0.2154, 0.25, 0.4293], ["Co", "2e", 0.7302, 0.25, 0.8208], ["Ac", "2e", 0.2649, 0.25, 0.9393], ["O", "2e", 0.9063, 0.25, 0.0458], ["O", "2e", 0.9191, 0.25, 0.683], ["O", "4f", 0.4578, 0.5094, 0.1933]], "relaxed_in": "r²SCAN+U (U = 2.3 eV on Co)", "starting_structure": "a calculated one from the Alexandria database"}, "ground_state": {"method": "r²SCAN+U", "program": "dft", "energy_above_hull_meV_per_atom": 91, "magnetic_order": "antiferromagnetic"}, "notes_on_the_results": {"notes": ["By Löwdin's projections, Co's d orbitals hold 6.91 electrons, and dxy + dx²−y² − (dxz + dyz)/2 − dz² is −0.05, with z along the axis of Vzz. These counts move charge from anions to cations, so they compare only between sites with like neighbours, and to about 0.03 electron. A positive imbalance makes Vzz more positive, but uneven p orbitals, which aren't counted, often outweigh it.", "Where the asymmetry is near 1, Vzz's sign and axis say little."]}, "run_times": {"this_property": ["r²SCAN+U single point with electric field gradients (28 atoms, 80 k-points, spin-polarised): 1.9 min on 16 vCPUs (Intel Xeon).", "r²SCAN+U single point (28 atoms, 80 k-points, spin-polarised): 49 s on 16 vCPUs (AMD EPYC).", "Together these used 43 vCPU-minutes."]}}